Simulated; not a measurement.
{"material": "amorphous SiO₂/largely crystalline HfO₂ with an oxide layer of 50% Sn and 50% Te", "family": "dipole layers between amorphous silica and largely crystalline hafnia", "design": {"dopant": "Sn", "codopant": "Te", "share": 50}, "added_cations_1e14_per_cm2": {"Sn": 3.63, "Te": 3.63}, "method": "Learned potentials made this structure. NEP89 quenched the two films, and PET-MAD relaxed them, and then, with every mass set to 25 u, melted the middle of the stack at 5000 K, held it at 3200 K for 4.5 ps, cooled it to 1400 K in 9 ps and then to 100 K, and relaxed it. r²SCAN at 500 eV (PAW, Γ point, dipole correction) then relaxed it for up to 12 steps, towards 0.12 eV/Å. Atoms tagged 0 stayed where the potentials put them, and those tagged 2 moved as one body. The undoped stacks' and crystalline oxides' values were calculated beforehand in the DFT code, with the same PAW files. A threshold shift is the vacuum step of a blank, which is the same stack with a layer of HfO₂, less this stack's.", "check_against_measurements": "This method missed its check: for six elements, differences between mean shifts were 0.32 V off, where 0.25 was allowed and predicting no change gives 0.44. That supports a large change's direction, and not its size. The other quantities are unchecked. No measured shift was compared for Sn. No measured shift was compared for Te.", "limits": "There is no silicon channel, gate metal or fixed charge, and the layer was put at the interface by hand. The potentials have no explicit long-range electrostatics. PET-MAD's energies favour large dipoles more than r²SCAN's do, so it probably exaggerates differences between layers. The slab's free faces can set its gap. The melt's height is fixed by an assumed volume for each oxide, which the added thickness mostly repeats.", "note": "This is one small glass. Its step scatters from glass to glass by 0.6 to 1.2 V, depending on the layer, so only the mean of many is a prediction. A state's shares are as the DFT code divides it among the atoms, and another division would give other shares.", "zero_of_the_shifts": "The blank only adds HfO₂ to HfO₂, which should shift nothing, yet its vacuum step lies 0.26 ± 0.05 V from that of the stack with no layer, for an unknown cause. So the zero of these shifts is unsure by about that much, and those from the blank were mostly more negative than the measured ones.", "threshold_shift_of_all_cells_V": {"mean": -0.39, "standard_error": 0.078, "cells": 126, "mean_from_the_stack_with_no_layer": -0.134}, "r2SCAN": {"vacuum_step_hafnia_less_silica_eV": -0.119, "slab_gap_eV": 2.882, "highest_filled_state_shares": {"Si": 0.0, "O": 0.95, "Hf": 0.05, "Sn": 0.0, "Te": 0.0}, "lowest_empty_state_shares": {"Si": 0.03, "O": 0.58, "Hf": 0.02, "Sn": 0.32, "Te": 0.06}, "threshold_shift_V": -1.122, "largest_force_left_eV_per_angstrom": 1.997, "dopants": {"Sn": {"effective_coordination_number": 4.59, "oxygen_bond_angstrom": 2.004, "share_of_its_oxygens_on_Si": 0.39, "share_of_its_oxygens_on_Hf": 0.56}, "Te": {"effective_coordination_number": 3.07, "oxygen_bond_angstrom": 1.891, "share_of_its_oxygens_on_Si": 0.23, "share_of_its_oxygens_on_Hf": 0.77}}, "Si_O_Si_bridges": 42, "oxygens_on_one_Si": 12, "O_O_bonds": 0}, "structure_from_the_learned_potentials": {"cell_angstrom": [10.5, 10.5, 30.0], "elements": "Si Si O O O O Si Si O Si Si Si O O Si O O O O O Si Si Si O Si Si O O Si Si O Si O O O O O Si Si O O O O O O O O O O O Si O Si O O O Si O O O Si O O O O O O O O Si Si O O O O O Hf Hf Hf O O O Hf O O O O O Hf O Hf O Hf O O O O Hf O O Hf O Hf Hf Hf O O Hf Hf O Hf O O O O O Hf O O O O O Hf Hf Hf O Hf O Hf O O O O O O Hf O O O O O Hf O Hf Sn O O Te Sn O O O O O O O O Sn Sn O O Te O Te O O O Te", "tags": "111011101000100000101010100111110001000011100110010010100101111001100101112111111212122221212121122212221112112222121112212121122211112222221121111111111111111111111111", "positions_angstrom": [[9.48, 0.046, 12.0], [8.165, 1.011, 9.332], [2.016, 5.79, 9.736], [2.651, 1.291, 7.346], [1.898, 0.238, 10.545], [4.598, 8.009, 13.427], [4.197, 9.248, 12.476], [8.625, 1.405, 6.237], [8.401, 6.33, 12.042], [2.862, 2.906, 7.277], [1.826, 6.92, 8.63], [10.411, 3.842, 6.187], [5.773, 1.18, 14.138], [6.499, 3.457, 7.51], [7.624, 4.631, 7.554], [4.256, 3.054, 6.356], [7.015, 5.874, 6.73], [8.949, 10.359, 5.814], [3.97, 6.797, 16.986], [7.37, 8.236, 5.689], [6.06, 7.497, 13.942], [3.783, 0.12, 7.384], [2.545, 4.304, 10.069], [3.461, 9.398, 6.353], [8.033, 7.896, 11.751], [7.291, 8.768, 8.895], [8.755, 1.414, 7.88], [8.23, 4.31, 13.807], [9.737, 4.342, 14.448], [7.839, 3.858, 10.328], [8.191, 0.433, 12.889], [3.876, 3.189, 12.365], [2.096, 7.242, 5.484], [6.136, 8.044, 8.005], [7.091, 1.838, 5.751], [10.482, 1.813, 12.173], [9.135, 4.276, 7.1], [0.604, 6.722, 5.971], [6.324, 7.329, 6.541], [3.176, 3.6, 8.735], [0.334, 10.13, 12.99], [10.022, 3.128, 15.481], [7.425, 2.363, 9.86], [7.843, 4.937, 9.118], [9.776, 2.42, 5.605], [7.317, 7.974, 10.294], [1.607, 8.38, 9.317], [1.421, 3.504, 6.77], [3.222, 7.095, 7.806], [9.306, 3.824, 10.947], [3.409, 7.758, 6.328], [8.639, 8.682, 7.936], [7.416, 5.212, 12.745], [4.869, 7.239, 5.82], [3.454, 8.684, 11.148], [10.0, 7.893, 5.706], [8.78, 8.806, 6.287], [9.294, 8.871, 11.684], [7.026, 10.352, 9.143], [6.839, 4.291, 11.53], [0.109, 3.386, 11.768], [4.746, 3.719, 13.609], [1.275, 3.5, 10.648], [5.224, 0.85, 7.16], [3.758, 9.966, 8.845], [0.207, 4.329, 13.11], [3.631, 4.371, 11.258], [0.204, 5.249, 5.35], [0.657, 6.54, 7.588], [2.668, 9.46, 9.951], [5.748, 2.313, 6.638], [9.263, 0.517, 10.396], [9.022, 2.89, 20.703], [0.711, 0.502, 19.546], [7.919, 2.451, 24.644], [1.707, 8.452, 17.828], [5.467, 8.33, 17.244], [0.049, 4.347, 20.38], [5.232, 7.528, 20.386], [9.895, 5.606, 15.506], [6.0, 6.928, 18.6], [2.669, 5.955, 24.638], [10.06, 7.642, 20.502], [10.36, 2.453, 24.587], [0.656, 3.253, 18.607], [7.921, 5.949, 24.639], [2.662, 9.454, 24.642], [10.314, 7.706, 22.63], [9.065, 7.702, 24.217], [7.242, 9.358, 17.285], [6.478, 9.45, 23.117], [8.451, 0.865, 18.778], [9.066, 0.7, 24.219], [0.949, 6.014, 21.022], [7.592, 4.197, 22.827], [3.347, 0.703, 20.309], [6.106, 9.456, 20.995], [3.812, 0.702, 24.217], [5.065, 0.7, 22.632], [7.594, 0.698, 22.831], [2.358, 9.546, 19.321], [5.065, 7.7, 22.63], [3.813, 7.703, 24.214], [3.815, 4.202, 24.219], [9.574, 0.806, 20.533], [2.486, 0.633, 17.819], [5.549, 9.995, 11.938], [1.229, 5.955, 23.111], [4.489, 5.161, 18.45], [1.749, 5.31, 16.732], [6.479, 5.949, 23.116], [7.593, 7.702, 22.829], [5.065, 4.201, 22.634], [10.316, 0.702, 22.631], [9.586, 8.276, 18.421], [10.362, 5.954, 24.584], [10.131, 4.185, 17.216], [4.341, 4.388, 16.396], [1.228, 2.7, 21.024], [2.343, 7.706, 22.823], [2.344, 0.705, 22.826], [6.125, 4.073, 18.923], [6.478, 2.448, 23.117], [5.04, 2.735, 15.311], [1.226, 9.455, 23.112], [6.437, 2.375, 21.002], [2.216, 2.147, 19.332], [10.357, 9.455, 24.586], [1.229, 2.454, 23.114], [2.668, 2.454, 24.643], [10.42, 5.838, 18.406], [8.504, 3.787, 18.283], [8.941, 5.676, 20.552], [4.304, 8.911, 19.068], [5.104, 9.45, 24.584], [9.066, 4.199, 24.214], [5.11, 2.45, 24.591], [5.111, 5.954, 24.59], [7.914, 9.451, 24.65], [2.344, 4.204, 22.827], [1.269, 8.768, 20.784], [7.446, 4.296, 20.449], [10.315, 4.2, 22.629], [0.518, 7.164, 16.967], [5.329, 0.72, 20.473], [4.301, 9.68, 16.241], [5.596, 1.124, 18.564], [3.13, 5.859, 15.551], [0.177, 7.992, 13.874], [9.853, 8.49, 15.829], [6.206, 5.945, 13.493], [9.112, 9.389, 20.824], [1.794, 7.439, 15.266], [6.397, 5.934, 21.065], [3.799, 6.296, 19.934], [6.175, 7.625, 15.508], [3.346, 1.739, 15.592], [1.822, 0.872, 12.404], [7.087, 2.323, 18.128], [7.182, 8.288, 13.074], [4.53, 1.905, 11.644], [6.337, 1.187, 12.379], [2.439, 2.652, 12.946], [9.038, 9.76, 17.337], [6.733, 2.591, 16.256], [3.167, 10.191, 13.316], [3.401, 3.62, 19.02], [2.69, 0.045, 16.018]]}, "structure_after_r2SCAN": {"cell_angstrom": [10.5, 10.5, 30.0], "elements": "Si Si O O O O Si Si O Si Si Si O O Si O O O O O Si Si Si O Si Si O O Si Si O Si O O O O O Si Si O O O O O O O O O O O Si O Si O O O Si O O O Si O O O O O O O O Si Si O O O O O Hf Hf Hf O O O Hf O O O O O Hf O Hf O Hf O O O O Hf O O Hf O Hf Hf Hf O O Hf Hf O Hf O O O O O Hf O O O O O Hf Hf Hf O Hf O Hf O O O O O O Hf O O O O O Hf O Hf Sn O O Te Sn O O O O O O O O Sn Sn O O Te O Te O O O Te", "tags": "111011101000100000101010100111110001000011100110010010100101111001100101112111111212122221212121122212221112112222121112212121122211112222221121111111111111111111111111", "positions_angstrom": [[9.6, 0.426, 11.966], [8.207, 0.961, 9.317], [2.043, 5.812, 9.754], [2.651, 1.291, 7.346], [1.848, 0.209, 10.508], [4.536, 7.853, 13.314], [4.147, 9.118, 12.414], [8.625, 1.405, 6.237], [8.388, 6.268, 12.101], [2.862, 2.906, 7.277], [1.826, 6.92, 8.63], [10.411, 3.842, 6.187], [5.834, 1.041, 14.071], [6.499, 3.457, 7.51], [7.624, 4.631, 7.554], [4.256, 3.054, 6.356], [7.015, 5.874, 6.73], [8.949, 10.359, 5.814], [3.907, 6.636, 16.997], [7.37, 8.236, 5.689], [5.99, 7.416, 13.915], [3.783, 0.12, 7.384], [2.573, 4.324, 10.06], [3.461, 9.398, 6.353], [8.076, 7.837, 11.847], [7.291, 8.768, 8.895], [8.755, 1.414, 7.88], [8.212, 4.198, 13.785], [9.707, 4.401, 14.467], [7.882, 3.86, 10.321], [8.172, 0.509, 12.72], [3.798, 3.214, 12.394], [2.096, 7.242, 5.484], [6.136, 8.044, 8.005], [7.091, 1.838, 5.751], [10.466, 1.852, 12.013], [9.135, 4.276, 7.1], [0.604, 6.722, 5.971], [6.324, 7.329, 6.541], [3.176, 3.6, 8.735], [0.396, 10.372, 12.976], [10.057, 3.214, 15.502], [7.554, 2.317, 9.927], [7.843, 4.937, 9.118], [9.776, 2.42, 5.605], [7.526, 8.082, 10.347], [1.555, 8.392, 9.267], [1.421, 3.504, 6.77], [3.222, 7.095, 7.806], [9.361, 3.932, 10.898], [3.409, 7.758, 6.328], [8.639, 8.682, 7.936], [7.396, 5.125, 12.759], [4.869, 7.239, 5.82], [3.413, 8.614, 11.061], [10.0, 7.893, 5.706], [8.78, 8.806, 6.287], [9.48, 8.69, 12.086], [7.026, 10.352, 9.143], [6.847, 4.232, 11.509], [0.125, 3.477, 11.759], [4.799, 3.601, 13.574], [1.314, 3.515, 10.654], [5.224, 0.85, 7.16], [3.758, 9.966, 8.845], [0.168, 4.371, 13.11], [3.678, 4.359, 11.243], [0.204, 5.249, 5.35], [0.657, 6.54, 7.588], [2.635, 9.439, 9.899], [5.748, 2.313, 6.638], [9.32, 0.315, 10.324], [9.068, 2.719, 20.705], [0.666, 0.405, 19.484], [8.0, 2.325, 24.602], [1.663, 8.55, 17.317], [5.386, 8.239, 17.257], [0.112, 4.143, 20.498], [5.263, 7.412, 20.396], [9.704, 5.706, 15.454], [5.981, 6.841, 18.56], [2.75, 5.83, 24.595], [10.096, 7.453, 20.438], [10.442, 2.328, 24.544], [0.716, 3.371, 18.591], [8.002, 5.824, 24.596], [2.743, 9.329, 24.599], [10.395, 7.58, 22.588], [9.146, 7.577, 24.174], [7.072, 9.351, 17.3], [6.559, 9.325, 23.074], [8.374, 0.717, 18.797], [9.147, 0.574, 24.176], [0.986, 5.867, 20.962], [7.673, 4.071, 22.785], [3.301, 0.516, 20.16], [6.105, 9.34, 20.901], [3.894, 0.576, 24.174], [5.146, 0.575, 22.59], [7.675, 0.572, 22.788], [2.303, 9.417, 19.083], [5.146, 7.574, 22.587], [3.894, 7.578, 24.171], [3.896, 4.077, 24.176], [9.591, 0.642, 20.585], [2.394, 0.59, 17.666], [5.496, 9.904, 11.902], [1.31, 5.83, 23.068], [4.462, 5.064, 18.506], [1.643, 5.449, 16.429], [6.56, 5.824, 23.073], [7.674, 7.576, 22.786], [5.146, 4.075, 22.591], [10.397, 0.576, 22.588], [9.56, 8.42, 18.162], [10.442, 5.829, 24.541], [10.054, 4.23, 17.245], [4.184, 4.221, 16.263], [1.333, 2.532, 20.982], [2.424, 7.58, 22.78], [2.425, 0.579, 22.783], [6.135, 4.024, 18.918], [6.559, 2.322, 23.074], [5.004, 2.532, 15.271], [1.307, 9.329, 23.069], [6.483, 2.218, 20.91], [2.19, 2.028, 19.241], [10.438, 9.329, 24.544], [1.31, 2.328, 23.071], [2.748, 2.329, 24.6], [10.31, 6.038, 18.131], [8.492, 3.625, 18.279], [9.02, 5.506, 20.438], [4.205, 8.712, 18.998], [5.184, 9.325, 24.542], [9.147, 4.073, 24.172], [5.19, 2.325, 24.548], [5.192, 5.829, 24.547], [7.995, 9.325, 24.607], [2.424, 4.078, 22.785], [1.322, 8.486, 20.471], [7.488, 4.181, 20.447], [10.396, 4.074, 22.586], [0.276, 7.249, 16.63], [5.285, 0.606, 20.449], [4.145, 9.481, 16.157], [5.524, 1.03, 18.532], [3.238, 5.695, 15.518], [-0.061, 8.565, 13.843], [9.545, 8.613, 15.504], [6.179, 5.868, 13.472], [9.184, 9.218, 20.779], [1.317, 7.512, 14.58], [6.488, 5.856, 21.006], [3.852, 6.1, 20.003], [6.029, 7.527, 15.474], [3.365, 1.482, 15.426], [2.079, 0.982, 12.285], [6.983, 2.267, 18.178], [7.125, 8.255, 13.086], [4.19, 1.757, 11.728], [6.234, 1.101, 12.295], [2.322, 2.789, 13.007], [8.806, 9.952, 17.35], [6.638, 2.505, 16.288], [3.122, 10.063, 13.243], [3.467, 3.425, 18.883], [2.549, -0.15, 15.94]]}, "run_times": ["melt and quench of 2 cells with the learned potential PET-MAD, 64 runs (168 atoms): 2,907 to 5,144 s each on 4 vCPUs (AMD EPYC).", "r²SCAN relaxation, 128 runs (168 atoms): 144 to 926 s each on 16 vCPUs (AMD EPYC, Intel Xeon).", "HSE06 single point, 4 runs (168 atoms): 432 to 620 s each on 16 vCPUs (AMD EPYC)."]}